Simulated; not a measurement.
{"formula": "UMn4P2", "space_group": "P4_2/mnm", "property": "phonon-limited electrical resistivity", "method": {"name": "An attempt at harmonic phonons and their coupling to each spin's electrons by linear response in PBEsol, without spin–orbit coupling, and then at the Boltzmann equation with the spins held as they came out, whose result our own script scales to the converged plasma energies", "program": "dft"}, "notes": ["Magnons and disorder of the spins are left out. They add to the resistivity and mix the two spins' currents, the more so the nearer the ordering temperature is, which isn't calculated here. PBEsol treats the f electrons of U as ordinary band electrons, which is wrong where they are nearly localised. Spin–orbit coupling, which mixes the spins, is left out too, and may matter with U.", "These numbers are for spins that are held in order, which can itself make directions differ. If the real crystal orders only below 300 K, or not at all, then at 300 K its current isn't polarised, and any disordered moments may scatter more than the phonons do.", "It's in PBEsol since we don't run r²SCAN's linear response on magnets.", "The remaining notes are on the crystal's structure and ground state.", "A partly filled 5f shell has several states in r²SCAN, and a calculation can end in one that is up to 0.1 eV per atom above the lowest, with another gap and another ranking of the magnetic orders. In our tests, r²SCAN's volumes for metals with moments on uranium ran from 4% too small to 7% too large.", "DFT can miss strong correlation in the 5f bands of uranium, so the real states at the Fermi level may be quite different.", "r²SCAN can give a metal moments that are too large, or that the real one lacks, and can choose the wrong order.", "r²SCAN's large moments on Mn made several metals' volumes over 5% too large in our tests."], "caution": "Some of these results are doubtful; see the notes after them.", "values": {"resistivity_300K_microohm_cm": null}, "structure": {"cell": {"a": 7.559, "c": 3.687}, "sites": [["U", "2a", 0, 0, 0], ["Mn", "8i", 0.1656, 0.5787, 0], ["P", "4f", 0.2831, 0.2831, 0]], "relaxed_in": "r²SCAN", "starting_structure": "a calculated one from the Materials Project"}, "measured": ["The measured Néel temperature of its Mn atoms is 123 K, by magnetic susceptibility (Jeitschko et al., Journal of the Less-Common Metals, 1990)."], "ground_state": {"method": "r²SCAN", "program": "dft", "energy_above_hull_meV_per_atom": 0, "magnetic_order": "antiferromagnetic"}, "notes_on_the_results": {"notes": ["No value is given. PBEsol loses or turns 78% of its moments, so the response would be of another state than the ground state's. Either state may be the real one.", "The run's numbers follow all the same. They may be far off.", "The DFT code relaxed the crystal again in PBEsol, starting from the ground state's magnetic order, where its volume is 17.2% smaller and its cell's proportions change by 6%. The moments within its atoms' spheres are 79% below the ground state's. Linear response gave its harmonic phonons and their coupling to each spin's electrons, on a mesh that stands for a supercell 12 Å wide.", "With the spins held as they came out, the Boltzmann equation gives a perfect crystal 155 μΩ cm from phonons at 300 K, as the inverse of its mean conductivity. It is 181 in the plane of a and b, and 121 along c. The mean free path, weighted by the current, is 1.40 nm. That is so short that a real crystal's resistivity would begin to saturate.", "Carriers, in PBEsol: those of each spin have a plasma energy of 1.49 eV and 0.74 states per eV per atom, with λ = 0.63 and λ_tr = 0.60. λ_tr counts each collision by how much it turns the current.", "By Ziman's formula, each spin's conductivity goes as its plasma energy squared over λ_tr. If only phonons scatter, and no collision flips a spin, the current's spin polarisation is then 0% in size in the mean over directions, and up to 54% along the best one. It has no sign, since neither spin is clearly the majority.", "By Drude's formula, the resistivity is scaled from the plasma energies on the Fermi surface's mesh to the converged ones. On half as many points along each axis of that mesh, it differs by up to 7%. For a spin that carries much of the current, the density of states on the mesh for the Fermi surface is 7% below the converged one, so λ is probably about as much too low. The phonons' own mesh wasn't refined. At q = (0.5, 0, 0) and q = (0.5, 0, 0.5) in the reciprocal axes of the cell that is given, where a distortion would double the primitive cell, the phonons are merely interpolated, so an instability there could be missed.", "The remaining notes are on the crystal's structure and ground state.", "The ground state's moments on uranium are the spins alone, without the orbital moments that spin–orbit coupling brings. The real moments on uranium, and their order, may be quite different, and in many such metals they vanish."], "on_the_method": {"known_error": "It leaves out magnons and disorder of the spins, and in our tests it gave 0.24 to 0.79 times the measured resistivities of seven magnets that are ordered at 300 K, and Fe's current a polarisation of 21%, against 77% measured in a film (arXiv:2412.20531), but no crystal in those tests has f electrons among its bands. Those runs had passed the checks that this one failed."}}, "run_times": {"this_property": ["PBEsol single point, 2 runs (14 atoms): 11 s (54 k-points, spin-polarised) and 11 s (504 k-points) on 4 vCPUs.", "PBEsol single point (14 atoms, 504 k-points, spin-polarised): 23 s on 16 vCPUs (Intel Xeon).", "PBEsol relaxation, 2 runs (14 atoms, spin-polarised): 91 s (180 k-points, 10 steps) and 3.7 min (504 k-points, 6 steps) on 16 vCPUs.", "PBEsol relaxation (14 atoms, 216 k-points, 2 steps): 30 s on 4 vCPUs (Intel Xeon).", "PBEsol DFPT electron–phonon coupling with its ground state and Boltzmann resistivity (14 atoms, 216 k-points, 8-point q-mesh, 4,096-point fine k- and q-mesh, spin-polarised): 2.5 h on 60 vCPUs (Intel Xeon).", "Together these used 154 vCPU-hours."]}}